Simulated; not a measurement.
{"formula": "Mg3BiN", "space_group": "Pm-3m", "property": "point defect", "of": {"defect": "Li on Mg's site"}, "method": {"name": "HSE06 supercell at one k-point, with the atoms held where r²SCAN left them after a search in PBEsol, and corrected for its size", "program": "VASP 6.6.1, with our DFT code for the band gap and the permittivities, and pydefect 0.10.1 for the correction"}, "notes": ["Charges from +1 to −1 were calculated, in a supercell of 50 atoms whose images lie 9.8 Å apart. There, at one mean-value k-point, away from Γ, VASP relaxed ten defect structures with PBEsol, and then, with r²SCAN, the best at each charge that the defect held. A relaxation stops, often at its first step in the second functional, once it is predicted to gain under 4 meV more in the first or 8 meV in the second, and that gain is counted. One that runs out of steps may have up to 50 meV left. The size correction (after Kumagai and Oba) uses a static permittivity of 27.", "Only the nearest neighbours are listed, so longer bonds may be left out.", "A shallow level's depth isn't the hybrid's own, since the model takes its mass and permittivity from the study in r²SCAN.", "The remaining notes are on the crystal's structure and ground state.", "Without spin–orbit coupling, the gap in r²SCAN of a compound of Pb, Bi or Po can be far wider than the real one, as it is in PbTe and Bi₂Te₃.", "With spin–orbit coupling a gap in r²SCAN is usually too narrow, so it needn't be nearer the real one than the gap without."], "caution": "Some of these results are doubtful; see the notes after them.", "values": {"host_band_gap_eV": 1.26, "stable_charges": [0, -1], "transition_levels": [{"charges": "0/-1", "above_valence_band_eV": 0.0, "below_conduction_band_eV": 1.26, "kind": "shallow acceptor"}]}, "structure": {"cell": {"a": 4.396}, "sites": [["Mg", "3c", 0, 0.5, 0.5], ["Bi", "1a", 0, 0, 0], ["N", "1b", 0.5, 0.5, 0.5]], "relaxed_in": "r²SCAN", "starting_structure": "a calculated one from the Open Quantum Materials Database"}, "ground_state": {"method": "r²SCAN", "program": "our DFT code", "energy_above_hull_meV_per_atom": 0, "magnetic_order": "none"}, "notes_on_the_results": {"notes": ["VASP then ran HSE06 on two of the defect's structures and on the perfect cell, with the atoms held. Those are the states that were stable in r²SCAN or might become so, and the hybrid hasn't tested any other charge. The valence-band top is the perfect cell's highest level, moved by r²SCAN's step from its k-point to the true top, and the gap of 1.3 eV is HSE06's by our DFT code. These values leave out spin–orbit coupling, which narrows the ground state's gap by 0.41 eV.", "As the Fermi level rises through the gap, the defect's charge goes from 0 to −1. (0/−1) is shallow: no deeper state of its hole was found, and a hydrogen-like model with a calculated band mass of 0.4 free-electron masses binds it by under 0.01 eV. No positive state was found to be stable in the gap.", "Counting from the valence-band top, the study from r²SCAN's energies, in the same gap, has (0/−1) shallow, under 0.01 eV from the valence-band top by a hydrogen-like model.", "At a charge of −1, it has 2 N at 2.27 to 2.32 Å and 4 Bi at 3.10 Å, where Mg had 2 N at 2.20 Å and 4 Bi at 3.11 Å.", "In HSE06 some of the charge is in a band at a charge of 0, so that state is left out.", "These further numbers aren't settled. A state at a charge of 0 isn't counted, since some of the charge is in a band. If it is counted, then by HSE06's own states, at 0 and −1, (0/−1) lies 0.11 eV inside the valence band. The energy of so spread a hole depends on the cell. At its one k-point, the perfect crystal's highest filled level lies 0.41 eV below the valence-band top, and the hole gains up to 0.15 eV by exchange with itself."], "on_the_method": {"known_error": "Only two deep acceptors' levels were checked, which were 0.06 and 0.13 eV deeper than measured."}}, "run_times": {"this_property": ["Our DFT code, r²SCAN single point (5 atoms, 108 k-points): 5 s on 4 vCPUs (AMD EPYC).", "Our DFT code, HSE06 single point with band energies (5 atoms, 256 k-points, bands at 3 k-points): 24 s on 16 vCPUs (Intel Xeon).", "Our DFT code, r²SCAN single point with band energies (5 atoms, 256 k-points, bands at 4 k-points): 8 s on 4 vCPUs (Intel Xeon).", "Our DFT code, r²SCAN DFPT Γ-point phonons, permittivity and Born charges with their ground state (5 atoms, 256 k-points, 2,048-point k-mesh for the density and further k-points of its own for the field's response): 2.0 min on 4 vCPUs (Intel Xeon).", "pydefect, finite-size charge corrections, 10 runs: 1 to 2 s each on 4 vCPUs, summing to 19 s.", "Its runs, timed or not, include those on the perfect crystal, and the semilocal search for the defect's structures."]}}